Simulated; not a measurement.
{"formula": "Sr3Pt4Al4", "space_group": "I-43m", "property": "surface energy and work function", "of": {"face": "(1 0 0)", "termination": "2 Pt, with 2 Al at 0.48 Å beneath it as cut"}, "method": {"name": "r²SCAN on a slab", "program": "dft", "known_error": "In our r²SCAN tests, work functions were 0.2 eV too low on average and up to 0.7 (37 faces of 16 crystals), and five elements' mean surface energies within 21% of measurement; compounds' are untested."}, "notes": ["The surface stress is rough: in our test on one face of a metal, it went from 0.8 to 1.9 N/m with the mesh and the thickness.", "The cut breaks 19.5 Sr–Pt (3.22 to 3.76 Å), 6.5 Pt–Al (2.50 Å), 6.5 Sr–Al (3.25 Å) and 3.2 Sr–Sr (3.93 Å) bonds per nm², for the two new faces together.", "The slab is bare and stoichiometric. A learned potential (PET-OMat) chose its cut and starting positions, from which r²SCAN relaxed it. A reconstruction may have been missed, and no other thickness was tried.", "The values leave out spin–orbit coupling."], "structure": {"cell": {"a": 7.854}, "sites": [["Sr", "6b", 0, 0.5, 0.5], ["Pt", "8c", 0.1884, 0.1884, 0.1884], ["Al", "8c", 0.3724, 0.3724, 0.3724]], "relaxed_in": "r²SCAN", "starting_structure": "a calculated one from the Alexandria database", "slab": {"atoms": 33, "thickness_A": 11.8, "surface_cell": {"a": 7.85, "b": 7.85, "gamma": 90.0}}}, "values": {"surface_energy_J_per_m2": 1.18, "work_function_eV": 3.96, "tensile_surface_stress_averaged_over_directions_N_per_m": -0.2, "outer_atoms_move_out_from_slab_middle_A": {"Pt": -0.21}}, "ground_state": {"method": "r²SCAN", "program": "dft", "energy_above_hull_meV_per_atom": 21, "magnetic_order": "none"}, "run_times": {"this_property": ["The learned potential PET-OMat, first guess at the structure, which DFT may not use (11 atoms): 9 s on 4 vCPUs (Intel Xeon).", "The learned potential PET-OMat, screening and relaxations of candidate slabs, 3 runs (at most 112 atoms): from 2.0 min (1 face) to 4.0 min (8 faces) on 16 vCPUs (AMD EPYC), summing to 8.2 min.", "r²SCAN relaxation in a fixed cell, 5 runs (cell with vacuum): from 19 s (33 atoms, 25 k-points, 4 steps) to 69 s (44 atoms, 24 k-points, 5 steps) on 16 vCPUs, summing to 3.9 min.", "r²SCAN single point, 7 runs: from 22 s (22 atoms, 64 k-points, cell with vacuum) to 78 s (22 atoms, 420 k-points) on 16 vCPUs, summing to 6.2 min.", "r²SCAN single point, 2 runs (11 atoms): 2.5 min (768 k-points) and 4.0 min (833 k-points) on 4 vCPUs (Intel Xeon).", "Together these used 5.3 vCPU-hours.", "These runs were for 5 cuts of its faces together."]}}